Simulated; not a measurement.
{"formula": "Sc3PSe2", "space_group": "C2/m", "property": "relaxed structure and formation energy", "method": {"name": "r²SCAN", "program": "dft", "known_error": "On compounds other than oxides and halides in our tests, it missed measured formation enthalpies by 0.06 eV per atom and volumes by 1.6% on average. Its competing phases and elements may have used any of our builds. Put on one zero, their energies agreed within 0.13 meV per atom in nine of ten, but about one magnetic run in fifty ended in another state."}, "notes": ["A learned potential took the relaxation's first steps, and DFT finished it. No distortion of lower symmetry was looked for, except any that an order of spins or orbitals brings, so the crystal may be unstable against one.", "The hull is built from a list of measured and predicted phases of these elements, in the same method. Most of those were relaxed by a learned potential and then loosely by DFT, which in a few left the potential's cell as it was.", "In our tests the cohesive energies of 22 transition metals missed by 0.4 eV per atom on average, and a compound carries its elements' errors in proportion.", "The states at the Fermi level are averaged over about 0.1 eV.", "A label such as Sc1 counts that element's sites, in the structure's order.", "The formation energy is relative to hcp Sc (ferromagnetic in r²SCAN, unlike the real metal; the moments lower that metal by about 40 meV per Sc atom), black P (measured enthalpies usually start from red P or else from white P, which lies higher) and trigonal Se.", "Our list of phases has no other structure of this formula, so none was compared."], "structure": {"cell": {"a": 6.616, "b": 11.453, "c": 6.678, "beta": 109.31}, "sites": [["Sc", "4i", 0.2742, 0, 0.7706], ["Sc", "8j", 0.2477, 0.3249, 0.7705], ["P", "4g", 0, 0.3329, 0], ["Se", "2a", 0, 0, 0], ["Se", "2d", 0, 0.5, 0.5], ["Se", "4h", 0, 0.1629, 0.5]], "relaxed_in": "r²SCAN", "before_relaxation": {"source": "a calculated one from the Alexandria database", "space_group": "C2/m", "cell": {"a": 6.623, "b": 11.464, "c": 6.701, "beta": 109.31}, "sites": [["Sc", "4i", 0.2745, 0, 0.7713], ["Sc", "8j", 0.2478, 0.3248, 0.7709], ["P", "4g", 0, 0.3328, 0], ["Se", "2a", 0, 0, 0], ["Se", "2d", 0, 0.5, 0.5], ["Se", "4h", 0, 0.1627, 0.5]]}}, "values": {"formation_energy_eV_per_atom": -1.855, "energy_above_hull_meV_per_atom": 1, "cohesive_energy_eV_per_atom": 5.28, "band_gap_eV": 0.0, "states_at_fermi_level_per_eV_per_atom": 0.47, "unenhanced_sommerfeld_coefficient_mJ_per_K2_per_mol_of_atoms": 1.12, "density_g_per_cm3": 4.5, "volume_Å3_per_atom": 19.89, "magnetic_order": "none", "dimensions_of_bonding": 3, "is_polar": false, "nearest_neighbours_Å": {"Sc–P": 2.59, "Sc–Se": 2.7}, "neighbours": {"Sc1": "2 P at 2.59 Å, 4 Se (1 at 2.70, 1 at 2.73 and 2 at 2.81 Å) and 1 Sc at 3.50 Å [ScP₂Se₄ octahedron, angles 83 to 95°]", "Sc2": "2 P at 2.59 Å, 4 Se (2 at 2.73, 1 at 2.83 and 1 at 2.84 Å) and 1 Sc at 3.50 Å [ScP₂Se₄ octahedron, angles 84 to 95°]", "P": "6 Sc at 2.59 Å", "Se1": "6 Sc at 2.73 Å", "Se2": "6 Sc (2 at 2.70 and 4 at 2.83 Å)", "Se3": "6 Sc (2 at 2.73, 2 at 2.81 and 2 at 2.84 Å)"}, "lowest_mixture_of_other_formulas": [{"formula": "Sc6PSe5", "space_group": "C2/m", "share_of_atoms": 0.5, "formation_energy_eV_per_atom": -1.851, "structure_is_from": "Alexandria"}, {"formula": "Sc2PSe", "space_group": "P6_3/mmc", "share_of_atoms": 0.5, "formation_energy_eV_per_atom": -1.861, "structure_is_by_analogy": true}], "energy_above_that_mixture_meV_per_atom": 1}, "notes_on_the_results": {"notes": ["Through its 2 P and 4 Se, each Sc shares edges with 12 Sc, and corners with 6 Sc (Sc–P/Se–Sc 174 to 180°).", "The relaxed crystal is itself among the listed phases, one from Alexandria.", "No lower state came from starting with parallel or opposed spins."]}, "run_times": {"relaxation_and_ground_state": ["The learned potential PET-MAD, first guess at the structure, which DFT may not use (12 atoms): 9 s on 4 vCPUs (Intel Xeon).", "r²SCAN single point, 3 runs (12 atoms): from 15 s (36 k-points, spin-polarised) to 15 s (160 k-points, light settings) on 4 vCPUs (AMD EPYC), summing to 45 s.", "r²SCAN single point, 9 runs: from 9 s (12 atoms, 135 k-points, spin-polarised, light settings) to 18 s (12 atoms, 448 k-points) on 16 vCPUs (AMD EPYC), summing to 2.0 min.", "r²SCAN relaxation (12 atoms, 180 k-points, 5 steps): 14 s on 16 vCPUs (AMD EPYC).", "r²SCAN single point with band energies (12 atoms, 192 k-points, bands at 276 k-points): 14 s on 16 vCPUs (AMD EPYC).", "Together these used 43 vCPU-minutes."]}}